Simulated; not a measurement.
{"formula": "BaCaAg2P2", "space_group": "P-3m1", "property": "effective masses", "method": {"name": "r²SCAN without spin–orbit coupling or phonons, as the bare bands' conductivity masses, averaged over each edge's carriers at 300 K", "program": "The DFT code and BoltzTraP2 26.3.1"}, "notes": ["A carrier's mass is the harmonic mean over directions.", "The distance to the next band is the least at one k-point, among the states within 0.1 eV of the edge.", "Spin–orbit coupling splits a degenerate valence top, and can make the holes' density-of-states mass lighter."], "caution": "Some of these results are doubtful; see the notes after them.", "structure": {"cell": {"a": 4.416, "c": 8.282}, "sites": [["Ba", "1a", 0, 0, 0], ["Ca", "1b", 0, 0, 0.5], ["Ag", "2d", "1/3", "2/3", 0.2839], ["P", "2d", "1/3", "2/3", 0.7288]], "relaxed_in": "r²SCAN", "starting_structure": "a calculated one from the Alexandria database"}, "values": {"electron_mass_mₑ": 0.68, "electron_masses_by_direction_mₑ": {"in the ab plane": 0.62, "along c": 0.84}, "electron_density_of_states_mass_mₑ": 1.5, "effective_density_of_conduction_states_at_300_K_per_cm3": 4.5e+19, "conduction_bottom_at": "L", "distance_to_the_next_conduction_band_eV": 0.6, "hole_mass_mₑ": 0.2, "hole_masses_by_direction_mₑ": {"in the ab plane": 0.14, "along c": 0.85}, "hole_density_of_states_mass_mₑ": 0.39, "effective_density_of_valence_states_at_300_K_per_cm3": 6.2e+18, "valence_top_at": "Γ", "distance_to_the_next_valence_band_eV": 0.0}, "ground_state": {"method": "r²SCAN", "program": "dft", "energy_above_hull_meV_per_atom": 11, "magnetic_order": "none"}, "notes_on_the_results": {"notes": ["Two bands meet at the valence top.", "The gap of these bands, 0.26 eV, is well under HSE06's with spin–orbit coupling, 0.55, so a light band's mass is probably too light.", "The remaining notes are on the crystal's structure and ground state.", "In r²SCAN, a gap as narrow as this crystal's is often half the real one, or less."], "on_the_method": {"known_error": "These bands' gap is far from HSE06's, which our tests don't cover, and a light band's mass can then be off by a factor of two or more."}}, "run_times": {"this_property": ["r²SCAN single point with band energies, 4 runs (6 atoms, 196 k-points): from 10 s (bands at 54 k-points) to 15 s (bands at 177 k-points) on 4 vCPUs (AMD EPYC), summing to 55 s.", "r²SCAN single point with band energies, 2 runs (6 atoms, 196 k-points, bands at 320 k-points): 8 to 12 s each on 16 vCPUs (AMD EPYC).", "BoltzTraP2, band interpolation and Boltzmann transport (6 atoms, 3 bands, 659 irreducible k-points): 23 s on 4 vCPUs (AMD EPYC).", "Together these used 11 vCPU-minutes."]}}